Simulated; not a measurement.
{"formula": "CsSnSe3", "space_group": "P-1", "property": "point defect", "of": {"defect": "interstitial H"}, "method": {"name": "r²SCAN+rVV10 supercell at one k-point, searched from several starting structures in PBEsol, corrected for its size, and set against HSE06's band edges", "program": "VASP 6.6.1, with our DFT code for the band edges and the permittivity, and pydefect 0.10.1 for the correction", "known_error": "Hydrogen's levels were 0.07 eV from measured ones on average in eight semiconductors; formation energies were 0.5 eV off for Schottky and Frenkel pairs, nearly all in halides, and a like calculation of neutral oxygen vacancies was 0.8 eV off."}, "notes": ["Charges from +1 to −1 were calculated, in a supercell of 50 atoms whose images lie 12.0 Å apart. There, at one mean-value k-point, away from Γ, VASP relaxed twelve defect structures with PBEsol, and then, with r²SCAN+rVV10, the best at each charge that the defect held. A relaxation stops, often at its first step in the second functional, once it is predicted to gain under 4 meV more in the first or 8 meV in the second, and that gain is counted. One that runs out of steps may have up to 50 meV left. The size correction (after Kumagai and Oba) uses a static permittivity of 6.0 to 12.9 by axis.", "H₂ is taken as no richer than at 1000 K and 1 bar, and all else is at 0 K.", "Only its likeliest places were calculated, so a lower one may have been missed. Only the nearest neighbours are listed, so longer bonds may be left out.", "The remaining notes are on the crystal's structure and ground state.", "The gap in r²SCAN+rVV10 is typically 20 to 30% too narrow, by our tests."], "structure": {"cell": {"a": 7.13, "b": 7.112, "c": 8.08, "alpha": 93.55, "beta": 115.83, "gamma": 109.27}, "sites": [["Cs", "2i", 0.231, 0.1892, 0.3693], ["Sn", "2i", 0.2236, 0.5143, 0.9271], ["Se", "2i", 0.1851, 0.6228, 0.6148], ["Se", "2i", 0.228, 0.6986, 0.2115], ["Se", "2i", 0.3358, 0.2091, 0.9476]], "relaxed_in": "r²SCAN+rVV10", "starting_structure": "a calculated one from the Materials Project"}, "values": {"host_band_gap_eV": 1.89, "stable_charges": [1, 0], "transition_levels": [{"charges": "+1/0", "above_valence_band_eV": 1.81, "below_conduction_band_eV": 0.08, "kind": "shallow donor"}], "formation_energy_with_fermi_level_at_valence_band_top_eV": {"+1": 0.18, "0": 1.98, "-1": 3.89}, "formation_energy_with_fermi_level_in_mid_gap_eV": 1.12, "growth_for_these_energies": {"favours_the_defect": "most", "chemical_potentials_from_elements_at_0_K_eV": {"H": -0.71}, "in_equilibrium_with": ["H₂ gas at 1000 K and 1 bar"]}}, "ground_state": {"method": "r²SCAN+rVV10", "program": "our DFT code", "energy_above_hull_meV_per_atom": 0, "magnetic_order": "none"}, "notes_on_the_results": {"notes": ["Aligned by the mean electrostatic potential, HSE06's valence-band top lies 0.33 eV below r²SCAN+rVV10's, and its conduction-band bottom 0.23 eV above r²SCAN+rVV10's, whose gap is 1.33 eV with the supercell's settings. These values leave out spin–orbit coupling, which hardly changes the ground state's gap. Unless it is said below, a deep level stays put while those edges move, so its depth changes by that edge's shift.", "The level (+1/0) is shallow: no deeper state of its electron was found by a search that began in PBEsol, and a hydrogen-like model with a calculated band mass of 0.58 free-electron masses binds it by roughly 0.085 eV. No negative state was found to be stable in the gap (though −1 misses by only 0.02 eV).", "At a charge of +1, it has 1 Se at 1.53 Å.", "At a charge of −1 it or the atoms near it can rearrange, but the best such structure that was found misses being stable by 0.02 eV where it comes nearest: it has 1 Se at 1.47 Å."]}, "run_times": {"this_property": ["Our DFT code, r²SCAN single point, 2 runs (10 atoms): 12 s (36 k-points) and 38 s (144 k-points) on 4 vCPUs (Intel Xeon 6975P-C).", "Our DFT code, r²SCAN single point with band energies, 4 runs (10 atoms): from 12 s (36 k-points, bands at 15 k-points) to 54 s (36 k-points, bands at 146 k-points) on 4 vCPUs (Intel Xeon), summing to 2.1 min.", "Our DFT code, HSE06 single point with band energies (10 atoms, 48 k-points, bands at 1 k-point): 1.9 min on 32 vCPUs (AMD EPYC).", "Our DFT code, r²SCAN DFPT Γ-point phonons, permittivity and Born charges with their ground state (10 atoms, 48 k-points, further k-points of its own for the field's response): 4.0 min on 4 vCPUs (AMD EPYC 9R45).", "pydefect, finite-size charge corrections, 12 runs: 2 to 3 s each on 4 vCPUs (AMD EPYC), summing to 27 s.", "Its runs, timed or not, include those on the perfect crystal, and any on an element, but not those behind its hull of competing phases."]}}